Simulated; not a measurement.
{"property": "core-level binding energies and their shifts (XPS)", "surface": "4H-SiC(0001), with one H on each top Si atom", "species": "N2O (nitrous oxide), after a reaction on the surface. It is split into N2 (with no bond to the surface) and OH (with H from the slab, bonded to the surface's Si). Within the adsorbate 1 N–O bond opened. Within the slab 1 Si–H bond opened.", "structure_from": "r²SCAN+rVV10 in our DFT code relaxed it, after a search with a learned potential. That search was for the whole adsorbate and met this product on the way, so other products may lie lower, and the barrier to it wasn't calculated. In that functional it lies at -4.00 eV from the clean slab and the free adsorbate.", "series": ["Core levels of the products of the adsorption of oxidants on 4H-SiC(0001), with one H on each top Si atom, changing the oxidant"], "slab": "The slab was cut from the bulk crystal, with 4 bilayers and an H-capped back. The lowest bilayer and its H are held. Here its cell has 48 C, 48 Si, 24 H, 2 N and O in all, on 0.98 nm², which makes 1.02 of the added species per nm². It ends on a hexagonally stacked bilayer, which is one of this polytype's two sorts of terrace.", "definition": "A binding energy is the energy that takes one electron out of that atom's core shell, with the other electrons relaxed and the nuclei held, as in the main line of an X-ray photoelectron spectrum (XPS). It counts from the clean face's vacuum level, with the substrate's own lines held where they are on the clean face, as spectra are aligned in practice. A measured spectrum counts from the sample's Fermi level, and so lies several eV lower, so it's the distances between the lines here, the substrate's included, that compare with one. A shift is this line less the other, so that a positive one is a higher binding energy. Its initial-state part is the change in the depth of the shell's Kohn–Sham level without a hole, and its final-state part is the rest, which is negative where the hole is better screened. Satellites, multiplets and vibrations are left out.", "method": "Plane-wave PAW DFT in VASP 6.6.1, in r²SCAN, HSE06 and PBEsol, all on that one structure, with a cutoff of 450 eV, real-space projectors, Gaussian smearing of 0.05 eV, the Γ point, and the Coulomb kernel cut off across the vacuum. The PAW files are C, Si_GW, H, N_GW and O. Each energy is the difference of two self-consistent total energies, with and without the hole (ΔSCF). The hole is spherical and has no spin, and the rest of the core is frozen. The runs have no spin. The electron leaves the slab. Our own classical correction turns the thin slab, with a hole in every cell, into a thick solid with one hole. It treats the hole as a charge in a layered dielectric (after Komsa and Pasquarello, Phys. Rev. Lett. 110, 095505, 2013), whose permittivity is the slab's own answer to a field in r²SCAN. With a hole the bands' fillings are held, with few or no empty bands, so VASP's warnings of too few bands and of their order are expected. The energy is minimised until a step gains under 3 meV, or for at most 16 steps (twice, if those still gain over 30), in PBEsol from the ground state's orbitals, and then in each other functional from the last one's. That aims at the state which grows out of the ground state, though where the hole pulls an empty level down, electrons can drift into it. Charges are Bader's, from critic2, and count the hole's own. They're only a rough guide to a shift, since a hole makes its atom's basin swell, and the border between two atoms of one element moves easily. So a species' gain of Bader electrons overstates what the hole draws from the slab, most of all where its atom is bonded to the surface. A bond here is a distance within about 0.4 Å of the sum of two covalent radii.", "scale": "The calculation gives only differences, so each functional is made to match one measured line of each element, which no shift depends on: O 1s at 539.9 eV in H2O gas (as given by Ozaki et al., 2016); N 1s at 405.52 eV in NH3 gas (as given by Jana and Herbert, 2023); Si 2p3/2 at 107.1 eV in SiH4 gas (our estimate from the 107.3 eV that Ozaki et al., 2016 give for Si 2p, which we take for the doublet's centre); C 1s at 290.84 eV in CH4 gas (as given by Wang and Chong, 2025).", "known_errors": "Our lab check was on bare and ended faces of Si, Ge, diamond and SiC, small organic molecules on Si and Ge, and bare III–V faces. r²SCAN missed 31 measured shifts between two lines of one element in one sample by 0.12 eV on average, or 25% of their mean size (HSE06 by 0.12 eV and PBEsol by 0.14 eV), and by 0.6 at most, and had the right sign in 24 of the 25 of 0.2 eV or more. It missed 6 distances between lines of unlike elements by 0.17 eV on average, or 0.06% (HSE06 by 0.16 eV and PBEsol by 0.24 eV), and by 0.3 at most. In a change of those from one species or surface to another it missed by 0.23 eV, or 25% of the changes' mean size. That met our own marks. On the molecules by which we chose the PAW files, r²SCAN's shifts differed on average from those of all-electron PySCF, whose whole core relaxes, by 0.03 eV for O (2%; 8 molecules; 0.05 eV in the final-state part alone), 0.04 eV for N (1%; 8 molecules; 0.02 eV in the final-state part alone), 0.18 eV for Si (7%; 6 molecules; 0.11 eV in the final-state part alone) and 0.05 eV for C (1%; 10 molecules; 0.03 eV in the final-state part alone). In tests on a few insulators and semiconductors, a line moved by 0.03 eV on average and 0.16 at most with the holes twice as far apart, at the same coverage (21 holes, in PBEsol); by 0.03 eV on average and 0.10 at most with a thicker slab (9 holes, in PBEsol); by 0.01 eV on average and 0.08 at most with a finer k-mesh (15 holes, in PBEsol); by 0.03 eV on average and 0.13 at most with a cutoff of 600 eV and exact projectors (9 holes, in r²SCAN). Between our thin slabs of one compound, the distance of the substrate's own lines from each other varies by up to about 0.4 eV (0.7 in SrTiO₃). No shift of a surface species from a free molecule was checked against measurements, and such a one also has the error of the face's vacuum level. The lines are for this coverage, and include the field of the species in the other cells. In three PBEsol tests outside metals, a quarter of the coverage moved a line by 0.14 to 0.37 eV, or 14 to 27% of the species' change to the vacuum level. A line also depends on its structure: bonds 0.02 Å shorter moved one molecule's Hf 4f by 0.22 eV.", "substrate": {"about": "Its own lines are of a hole on one atom near the clean slab's middle, which is only 4 Å under its outermost atoms, moved by their initial-state shifts to the mean of that element's atoms there.", "binding_energy_eV": {"Si 2p3/2": {"r²SCAN": 105.63, "HSE06": 105.64, "PBEsol": 105.58}, "C 1s": {"r²SCAN": 287.96, "HSE06": 288.04, "PBEsol": 288.17}}, "electronic_permittivity_in_the_slab's_middle_in_r²SCAN": 6.6, "change_of_the_vacuum_level_from_the_clean_face's_in_r²SCAN_eV": -0.22}, "lines": [{"line": "O 1s", "atom": "O1", "which_is": "O in OH, bonded to H, and to Si of the surface", "atoms_like_it_with_itself": 1, "bond_lengths_ang": {"H": [0.96], "surface Si": [1.64]}, "hydrogen_bonds": ["donated to N, 2.22 Å from the H"], "height_over_the_clean_face's_outermost_heavy_atom_ang": 1.6, "binding_energy_eV": {"r²SCAN": 537.18, "HSE06": 537.1, "PBEsol": 537.12}, "shifts": [{"from": "free N2O's O bonded to N", "eV": {"r²SCAN": -4.63, "HSE06": -4.59, "PBEsol": -4.7}, "initial-state_part_in_r²SCAN_eV": -2.38, "final-state_part_in_r²SCAN_eV": -2.25}], "in_r²SCAN": {"bader_charge_without_and_with_the_hole_e": [-1.48, -0.86], "species'_gain_of_bader_electrons_with_the_hole": 0.2, "correction_for_the_hole's_images_already_included_eV": 3.26}}, {"line": "N 1s", "atom": "N2", "which_is": "N in N2 (which has no bond to the surface), bonded to N", "atoms_like_it_with_itself": 2, "bond_lengths_ang": {"N": [1.09]}, "hydrogen_bonds": ["accepted from O, 2.22 Å from the H"], "height_over_the_clean_face's_outermost_heavy_atom_ang": 3.9, "doubt": "Its energy was slow to settle, probably as electrons drifted into a level that the hole pulls down. So every functional's value may include some or all of that transfer, and a measured line may be split, or lie higher. The hole draws much of an electron from the slab, although its species has no bond to the surface. That state may be weak in a spectrum, whose main line would then lie higher.", "binding_energy_eV": {"r²SCAN": 407.43, "HSE06": 407.89, "PBEsol": 407.28}, "shifts": [{"from": "free N2O's N bonded to N", "eV": {"r²SCAN": -1.08, "HSE06": -0.84, "PBEsol": -1.19}, "initial-state_part_in_r²SCAN_eV": 0.86, "final-state_part_in_r²SCAN_eV": -1.94}], "in_r²SCAN": {"bader_charge_without_and_with_the_hole_e": [null, -0.6], "species'_gain_of_bader_electrons_with_the_hole": 0.5, "correction_for_the_hole's_images_already_included_eV": 3.53}}, {"line": "Si 2p3/2", "atom": "Si3", "which_is": "surface Si bonded to 3 C, and to O of the species", "atoms_like_it_with_itself": 1, "bond_lengths_ang": {"C": [1.87, 1.88, 1.88], "species O": [1.64]}, "height_over_the_clean_face's_outermost_heavy_atom_ang": 0.0, "binding_energy_eV": {"r²SCAN": 106.0, "HSE06": 106.0, "PBEsol": 105.9}, "shifts": [{"from": "the substrate's own line", "eV": {"r²SCAN": 0.37, "HSE06": 0.36, "PBEsol": 0.32}, "initial-state_part_in_r²SCAN_eV": -0.02, "final-state_part_in_r²SCAN_eV": 0.39}], "in_r²SCAN": {"bader_charge_without_and_with_the_hole_e": [2.89, 2.17], "correction_for_the_hole's_images_already_included_eV": 3.01}}], "agreement_of_the_functionals": {"shifts_whose_sign_they_agree_on": 3, "shifts_whose_sign_they_disagree_on": 0, "their_mean_span": "0.17 eV, or 8% of the shifts' mean size"}, "clean_face's_top_atoms'_binding_energies_in_r²SCAN_eV": ["Si bonded to H and 3 C, 0.0 Å deep: 105.52"], "structure": {"about": "In Å, with z along the outward normal. The atoms with lines are numbered, and the rest of the species and the slab's nearest atoms follow.", "cell_ang": [[10.652, 0.0, 0.0], [-5.326, 9.225, 0.0], [0.0, 0.0, 24.0]], "atoms": ["O1 0.00 0.00 0.00", "N2 -2.21 0.03 2.26", "Si3 -0.13 0.00 -1.64", "H -0.78 0.00 0.56", "N -3.00 0.05 3.01", "C 1.64 0.00 -2.25", "C -1.02 -1.53 -2.25", "C -1.02 1.53 -2.25", "H -2.80 -1.54 -0.16", "H -2.80 1.54 -0.16", "H 2.56 -1.55 -0.14", "H 2.56 1.55 -0.14", "Si 1.64 0.00 -4.14", "Si -0.13 3.07 -1.64", "Si 2.53 -1.54 -1.63", "Si 2.53 1.54 -1.63", "Si -1.02 -1.54 -4.15", "Si -1.02 1.54 -4.15", "Si -2.80 -1.54 -1.65", "Si -2.80 1.54 -1.65", "Si -0.13 -3.08 -1.64", "H -0.14 3.09 -0.15", "H -0.14 -3.09 -0.15", "C -0.13 0.00 -4.78"]}, "run_times": ["the ground state of a slab in VASP, in PBEsol and then r²SCAN and then HSE06, with its answer to a field (123 atoms): 841 s on 16 vCPUs (Intel Xeon).", "a core hole of a slab in VASP, in PBEsol and then r²SCAN and then HSE06, 3 runs (123 atoms): 390 to 667 s each on 16 vCPUs (AMD EPYC)."]}